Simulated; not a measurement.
{"material": "amorphous Ge₇₂Si₁₅Bi₁₃ oxide", "nominal_atomic_percent": {"Bi": 4.43, "Ge": 24.53, "O": 65.93, "Si": 5.11}, "how_its_cells_were_made": "The learned potential PET-MAD-S 1.6 cooled 6 melts of about 98 atoms (starting temperature 3500 to 4100 K) at 76 to 91 K/ps, with its pressure corrected to DFT's, to 45% of their starting temperature, and then to 300 K in a few ps. VASP, in r²SCAN+rVV10 without spin, then relaxed each glass's atoms and volume at 0 K. Springs kept the hot anions from pairing. So fast a quench leaves more disorder than a real glass has, and the composition may really crystallise or unmix.", "cells": 6, "density": {"method": "The volume that VASP's r²SCAN+rVV10 gave after the learned potential's quench.", "known_error": "It was 4% from the measured density (root mean square) in 45 oxide glasses and dense films.", "caution": "Some of these results are doubtful; see the notes after them.", "g_per_cm3": 4.04, "notes_on_the_results": {"caution": ["In cell 1, 11% of the volume lies over 2.2 Å from any atom, where another cell of this glass has 2%. Such holes can put the density, the conductivity and the dielectric constants far under a dense film's."]}}, "thermal_conductivity": {"method": "Calculated by the harmonic theory of Allen and Feldman, in r²SCAN+rVV10 without spin, by our plane-wave PAW DFT code. That relaxed each cell's atoms again at its volume, to 0.003 eV/Å, and found its force constants by perturbation theory, at 500 eV and Γ. They were interpolated to 4×4×4 wavevectors, with the long-ranged forces of the Born charges. A mode's diffusivity sums its couplings to the others by the heat flux, and we gave that sum's delta function a Gaussian's standard deviation of 1.1 to 1.2 meV, which is four spacings of the lower half of the modes. The modes have Bose–Einstein statistics, and the structure is frozen at every temperature. Anharmonicity, the long free paths of sound waves, any electrons' heat and a film's interfaces are left out.", "known_error": "It usually reads low, and it failed its check on films. For about 55 bulk oxide glasses at room temperature, it gave a median 0.8 of the measured value, and 0.65 to 1.1 for eight in ten. About a quarter of those were measured as diffusivities, which we multiplied by our own heat capacities. For 19 oxide and nitride films the median was 0.8 too, but that range was 0.5 to 1.6, and it predicted the changes between one laboratory's films no better than assuming none. In–Zn and In–Ga–Zn oxides read 0.45 to 0.75, and no oxide of Hf or Zr could be checked. Other temperatures are nearly unchecked, and the cold values can be much lower still, as Si₃N₄'s was at 100 K.", "numerical_tests": "In tests on three to fourteen oxide cells each, other k-points, a higher cutoff or HSE06 moved the value at 300 K by under 2%. Twice the atoms moved Al₂O₃'s by 2%, and SiO₂'s by −1 ± 8%. VASP's force constants, with our own sum, agreed within 3% in two cells.", "cautions": ["Some of these results are doubtful; see the notes after them."], "at_300_k_w_per_m_k": 0.49, "its_standard_error_over_the_cells": 0.02, "by_cell_at_300_k_w_per_m_k": {"1": 0.391, "2": 0.518, "3": 0.481, "4": 0.53, "5": 0.491, "6": 0.53}, "thermal_diffusivity_at_300_k_mm2_per_s": 0.271, "by_temperature_w_per_m_k": {"100 K": 0.309, "150 K": 0.387, "200 K": 0.434, "250 K": 0.467, "300 K": 0.49, "400 K": 0.522, "500 K": 0.541, "600 K": 0.553}, "notes_on_the_results": {"cautions": ["In cell 1, some interpolated modes away from Γ are imaginary, and are left out."]}}, "minimum_thermal_conductivity": {"method": "Cahill and Pohl's formula, for comparison, with the speeds of sound from Voigt's averages of VASP's r²SCAN+rVV10 elastic constants. For those a learned potential proposed how the ions follow a strain.", "known_error": "For about 75 oxides and nitrides, the value at 300 K was a median 1.0 times the measured one, and 0.7 to 1.6 for eight in ten. Such cells' Young's moduli average about a fifth under the measured ones, so the speeds are probably a tenth low.", "longitudinal_and_transverse_speeds_km_per_s": [3.6, 2.09], "at_300_k_w_per_m_k": 0.65, "at_high_temperature_w_per_m_k": 0.68}, "thermodynamics": {"method": "Our harmonic sums over the same r²SCAN+rVV10 modes of our DFT code, at constant volume.", "known_error": "They weren't checked against measurements. They leave out anharmonicity, expansion, the glass transition and the configurational entropy.", "heat_capacity_j_per_g_k": {"100 K": 0.201, "150 K": 0.286, "200 K": 0.351, "250 K": 0.404, "300 K": 0.446, "400 K": 0.506, "500 K": 0.544, "600 K": 0.569}, "vibrational_entropy_at_300_k_j_per_k_and_mole_of_atoms": 19.9, "zero_point_energy_mev_per_atom": 79.7}, "vibrations": {"method": "Our sums over the same harmonic r²SCAN+rVV10 modes and Allen–Feldman diffusivities of our DFT code, with the cells pooled. A participation ratio is 1 where all atoms share a mode's energy equally.", "known_error": "They weren't checked against measurements. In four cells of various glasses, VASP's wavenumbers agreed within about 5 cm⁻¹ (root mean square). So small a cell describes the lowest band poorly, and overstates a localised mode's participation ratio.", "columns": ["per cent of the modes", "their mean diffusivity in mm²/s", "per cent of the conductivity at 300 K", "their mean participation ratio at Γ", "per cent of the infrared intensity at Γ, by the Born charges of every cell"], "by_wavenumber_per_cm": {"0 to 100": [12.1, 0.493, 31.1, 0.29, 0.5], "100 to 200": [16.4, 0.366, 30.4, 0.43, 2.3], "200 to 300": [16.6, 0.285, 22.3, 0.41, 7.9], "300 to 400": [10.1, 0.151, 6.5, 0.32, 5.4], "400 to 500": [8.0, 0.102, 3.0, 0.18, 7.0], "500 to 600": [8.9, 0.093, 2.5, 0.18, 7.8], "600 to 700": [5.5, 0.049, 0.7, 0.1, 5.9], "700 to 800": [5.0, 0.062, 0.6, 0.08, 14.5], "800 to 900": [7.3, 0.141, 1.6, 0.12, 25.1], "900 to 1000": [6.1, 0.135, 1.0, 0.11, 12.8], "1000 to 1100": [3.6, 0.109, 0.4, 0.06, 9.2], "1100 to 1200": [0.5, 0.044, 0.0, 0.03, 1.7]}}, "dielectric_response": {"method": "Perturbation theory in r²SCAN+rVV10 by our DFT code, on a shifted 2×2×2 mesh, with the ions' part from the harmonic modes at Γ. One soft mode can dominate that part in a cell, so these are medians over every cell.", "known_error": "These weren't themselves checked against measurements. In 356 oxide cells both constants were a median 2% above those of a method in VASP, whose static constant erred by about 25% against measured oxides. That one was 1.6 to 1.8 times too high for five of nine films with much La or Zr, and only 0.4 to 0.6 of the four highest measured constants, those of Nb₂O₅, SrTa₂O₆, LaLuO₃ and a bismuth borate.", "electronic_dielectric_constant": 2.76, "static_dielectric_constant": 6.3, "mean_born_charges_e": {"Bi": 3.36, "Ge": 3.33, "O": -1.72, "Si": 3.31}}, "run_times": ["r²SCAN+rVV10 relaxation, perturbation theory with a field and Allen–Feldman sums in our DFT code, 6 runs (97 to 102 atoms): 557 to 1,277 s each on 16 vCPUs (AMD EPYC)."]}